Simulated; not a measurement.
{"step": "acac* + CH3OH* → Hacac* + CH3O*", "abbreviations": {"Hacac": "acetylacetone (enol), C5H8O2", "acac": "acetylacetonate, C5H7O2"}, "face": "Mo(321)", "about": "Part of a network of reactions for the thermal atomic layer deposition of Mo on itself. The slab was cut from the crystal at rev-vdW-DF2's lattice (a = 3.149 Å), and is 8.2 Å thick, with its lowest 45% of atoms held. It has narrow (110) terraces, between close-packed steps. In rev-vdW-DF2's tests of this slab with Cl, CO and an adatom, a finer k-mesh than the energies' moved an energy of adsorption by up to 0.02 eV (0.9%), a wider cell (where the site was the same) by 0.010 eV (0.5%), and more held layers by 0.007 eV (0.4%), where the percentages are of those energies' mean size.", "method": "Plane-wave PAW DFT in our DFT code. rev-vdW-DF2 made the structures and vibrations, from starts that learned potentials proposed, and r²SCAN+rVV10, optB88-vdW and RPBE are single points on those structures. optB88-vdW is close kin to rev-vdW-DF2, so their agreement shows little, and RPBE has no dispersion, so it binds large fragments too weakly. A star marks what is adsorbed. Each fragment is alone in its cell on a clean face, where a film that grows is crowded and rough. Energies are electronic, with no zero-point energy unless they say so. The slab is Mo66, with its lowest 30 atoms held, in a cell of 1.11 nm² by 25 Å, with a dipole correction. Its k-mesh is 2×2 shifted for structures and 3×3 for energies, which are extrapolated from a Gaussian smearing of 0.2 eV. Each energy had a search for lower electronic states. rev-vdW-DF2's also tested for a magnet, and the other methods have spin only where it found one. Wavenumbers are with the slab held still, so by the reduced mass the stretch of a bond to one of its atoms is too low, by up to about half where that atom is much the lighter. Reactants and products are each at their lowest found, and apart, from runs that aren't among those timed here. Atoms count as bonded within 1.22 times the sum of their covalent radii plus 0.1 Å, and hollows of different stacking aren't told apart.", "search": "The learned potential PET-MAD began 18 scans and 40 guesses with the bonds half made, and refined the lowest, which it also tried at 24 other places. Another learned potential climbed from 32 copies of the lowest tops. DFT tried 2 of the lowest paths, and a lower one may exist. Moves between sites and conformers are taken to be faster than the step. One calculator jumped between all these structures, which is the likely cause of any warning on its trajectory's energy.", "known_errors": ["Against 15 barriers of small molecules on Ru, Rh, Ir and NiAl, derived from measurements (three are those of functionals that match molecular beams, one of them RPBE), the mean absolute error was 0.41 eV (46% of the mean size) in rev-vdW-DF2, 0.50 (55%) in r²SCAN+rVV10, 0.35 (39%) in optB88-vdW and 0.16 (18%) in RPBE. On average rev-vdW-DF2 put the 7 from the gas 0.56 eV (77%) too low, the 5 splittings on the surface 0.29 eV (31%) too low and the 3 recombinations 0.28 eV (22%) too high. In rev-vdW-DF2, 29 differences between them of over 0.2 eV (0.87 on average) were 58% off, and 86% had the right sign. So rev-vdW-DF2 missed our pass mark (0.2 eV and 25%, with differences under 50% off and 85% right in sign). RPBE met it. Trends between faces are barely tested. No measured case had a halogen, a precursor or a large ligand, or was on Mo or a silicide.", "A random 162 steps were searched again on PET-MAD alone, about three times as hard and from another seed. In rev-vdW-DF2 its top was over 0.1 eV lower (about 14% of a typical barrier) in 24, and that much higher in 11. Only 10 of the lower ones were converged saddles that lead to the products, and those were at most 0.5 eV lower.", "As a test of the program alone, VASP made r²SCAN+rVV10 single points on the same structures for 1099 steps of smaller fragments without spin. Its barriers differed from our DFT code's by a mean 0.004 eV (0.6% of their mean size), and by at most 0.03."], "outcome": "The top is a saddle that was converged on DFT's forces, with a negative curvature along its mode. DFT relaxations from its two sides gave the structures before and after it. Those could stop at 0.05 eV/Å, so either may be a shelf and no true minimum.", "top_above_the_reactants_eV": {"r²SCAN+rVV10": 0.46, "optB88-vdW": 0.38, "RPBE": 0.62}, "reaction_energy_eV": {"rev-vdW-DF2": -0.46, "r²SCAN+rVV10": -0.5, "optB88-vdW": -0.55, "RPBE": -0.68, "range": "0.22 eV, 40% of their mean size (0.09 eV without RPBE)", "signs": "agree"}, "rates": {"about": "By transition-state theory, at kT/h over the highest in free energy of the top and the two sides, with no tunnelling, diffusion or count of equivalent paths. Where two fragments meet, a constant is per site, and is to be multiplied by both coverages. The adsorbate's atoms vibrate harmonically on a rigid slab, with imaginary modes and those under 50 cm⁻¹ raised to that, which understates the entropy of what is loosely bound.", "°C": [200, 300, 400], "forward": {"rev-vdW-DF2_zero_point_change_to_the_top_eV": -0.09, "rev-vdW-DF2_prefactor_over_the_top_at_300_°C_per_s": "2.0e+12", "log10_rate_constant_per_s": {"rev-vdW-DF2": [8.7, 9.3, 9.8], "r²SCAN+rVV10": [8.3, 9.0, 9.5], "optB88-vdW": [9.2, 9.8, 10.2], "RPBE": [6.7, 7.7, 8.4], "range": [2.5, 2.1, 1.8], "range_without_RPBE": [0.9, 0.8, 0.7]}}, "backward": {"rev-vdW-DF2_zero_point_change_to_the_top_eV": -0.13, "rev-vdW-DF2_prefactor_over_the_top_at_300_°C_per_s": "7.7e+11", "log10_rate_constant_per_s": {"rev-vdW-DF2": [3.8, 5.3, 6.3], "r²SCAN+rVV10": [3.0, 4.6, 5.7], "optB88-vdW": [3.4, 4.9, 6.0], "RPBE": [-0.5, 1.6, 3.2], "range": [4.3, 3.7, 3.1], "range_without_RPBE": [0.8, 0.7, 0.6]}}}, "in_rev-vdW-DF2": {"apart": {"acac*": "C to 1 Mo; O to 2 Mo (×2); C to 2 Mo (×2)", "CH3OH*": "O to 2 Mo", "Hacac*": "C to 1 Mo (×2); O to 2 Mo; C to 2 Mo; O to 1 Mo", "CH3O*": "O to 2 Mo"}, "along_the_path": {"before": {"eV_against_the_top_on_the_structures_mesh": -0.29, "parting_O19–H20_Å": 0.98, "forming_O6–H20_Å": 2.58, "bonded": "C to 2 Mo (×2); O to 2 Mo (×3); C to 1 Mo"}, "top": {"eV_against_the_top_on_the_structures_mesh": 0.0, "parting_O19–H20_Å": 1.2, "forming_O6–H20_Å": 1.28, "bonded": "C to 1 Mo (×2); O to 2 Mo (×3); C to 2 Mo; H to 1 Mo"}, "after": {"eV_against_the_top_on_the_structures_mesh": -0.53, "parting_O19–H20_Å": 3.22, "forming_O6–H20_Å": 0.98, "bonded": "C to 1 Mo (×2); O to 2 Mo (×3); C to 2 Mo"}}, "at_the_top": {"bonds_to_the_slab_Å": {"C5–Mo(s)": [2.26], "O6–Mo(s)": [2.19, 2.52], "C7–Mo(s)": [2.48, 2.59], "C9–Mo(s)": [2.29], "O14–Mo(s)": [2.13, 2.18], "O19–Mo(s)": [2.23, 2.39], "H20–Mo(s)": [2.17]}, "own_bonds_Å": {"C1–C5": 1.52, "C5–O6": 1.44, "C5–C7": 1.47, "C7–C9": 1.45, "C9–C10": 1.51, "C9–O14": 1.41, "C15–O19": 1.45, "O19–H20": 1.2}, "bader_charge_e": -1.8, "bader_charges_e": {"C1": 0.03, "C5": 0.22, "O6": -1.09, "C7": -0.22, "C9": 0.31, "C10": 0.03, "O14": -1.09, "C15": 0.42, "O19": -1.14}, "work_function_eV": {"clean": 4.45, "with_it": 3.84}, "d_band_centre_of_the_bonded_atoms_when_clean_eV": -0.17, "largest_move_of_a_slab_atom_Å": 0.18, "wavenumbers_cm-1": "1007i 82 103 111 115 126 142 162 188 206 210 242 248 268 296 322 350 358 395 435 489 533 543 639 751 776 836 909 952 983 1004 1016 1039 1107 1132 1138 1163 1230 1342 1346 1367 1406 1410 1416 1425 1426 1430 1436 1442 1543 2885 2890 2923 2944 2958 3005 3007 3008 3013 3032", "structure_Å": "C1 0.00 0.00 2.47; H2 -0.52 0.96 2.33; H3 0.29 -0.09 3.53; H4 -0.72 -0.79 2.23; C5 1.22 -0.11 1.57; O6 2.16 0.95 1.84; C7 1.80 -1.46 1.47; H8 1.06 -2.23 1.72; C9 3.15 -1.97 1.56; C10 3.37 -3.19 2.44; H11 4.34 -3.66 2.21; H12 2.57 -3.93 2.29; H13 3.38 -2.88 3.51; O14 4.26 -1.09 1.56; C15 1.91 4.12 2.64; H16 2.84 3.66 3.02; H17 1.29 4.46 3.49; H18 2.16 4.96 1.98; O19 1.16 3.13 1.89; H20 1.55 2.03 2.17; Mo(s) 0.87 -0.30 -0.65; Mo(s) 1.90 2.16 0.03; Mo(s) 3.85 0.36 0.06; Mo(s) 2.77 -2.20 -0.68; Mo(s) 5.72 -1.71 0.06; Mo(s) -0.18 3.94 0.08"}}, "run_times": ["a search for a fragment's poses with the learned potential PET-MAD (80 atoms): 664 s on 16 vCPUs (Intel Xeon).", "a search for a step's saddles with the learned potential PET-MAD (86 atoms): 1,204 s on 16 vCPUs (AMD EPYC).", "rev-vdW-DF2 search for a saddle and its ends in our DFT code, with the learned potential PET-MAD choosing the steps, 2 runs (86 atoms): 236 to 765 s each on 16 vCPUs (AMD EPYC, Intel Xeon).", "rev-vdW-DF2 relaxation of a slab in our DFT code (66 atoms): 29 s on 16 vCPUs (AMD EPYC).", "rev-vdW-DF2 single point on a slab in our DFT code, with a search for lower electronic states, 3 runs (66 to 86 atoms): 16 to 372 s each on 16 vCPUs (AMD EPYC).", "r²SCAN+rVV10 single point on a slab in our DFT code, with a search for lower electronic states, 2 runs (66 to 86 atoms): 117 to 186 s each on 16 vCPUs (AMD EPYC).", "optB88-vdW single point on a slab in our DFT code, with a search for lower electronic states, 2 runs (66 to 86 atoms): 36 to 84 s each on 16 vCPUs (AMD EPYC).", "RPBE single point on a slab in our DFT code, with a search for lower electronic states, 2 runs (66 to 86 atoms): 34 to 56 s each on 16 vCPUs (AMD EPYC).", "searches for saddles and their ends with a learned potential, and not DFT (86 atoms): 12 s on one shared H100.", "rev-vdW-DF2 force constants of an adsorbate by finite differences in our DFT code, 4 runs (86 atoms): 440 to 545 s each on 16 vCPUs (AMD EPYC)."]}